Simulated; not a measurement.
{"formula": "HgCdTeSe", "space_group": "R3m", "property": "point defect", "of": {"defect": "Te on Se's site"}, "method": {"name": "HSE06 supercell at one k-point, with the atoms held where r²SCAN+rVV10 left them after a search in PBEsol, and corrected for its size", "program": "VASP 6.6.1, with our DFT code for the band gap and the permittivities, and pydefect 0.10.1 for the correction", "known_error": "This sort of defect wasn't checked systematically, but donors' levels deeper than 0.1 eV were 0.3 eV from measured ones on average, and anion vacancies' 0.5 eV; those tests had no host whose gap r²SCAN closes."}, "notes": ["An electron that might trap itself beside it wasn't sought. Only the nearest neighbours are listed, so longer bonds may be left out."], "caution": "Some of these results are doubtful; see the notes after them.", "values": {"host_band_gap_eV": 0.4, "stable_charges": [0], "transition_levels": []}, "structure": {"cell": {"a": 4.474, "c": 21.856}, "sites": [["Hg", "3a", 0, 0, 0], ["Cd", "3a", 0, 0, 0.4892], ["Te", "3a", 0, 0, 0.6189], ["Se", "3a", 0, 0, 0.122]], "relaxed_in": "r²SCAN+rVV10", "starting_structure": "a calculated one from the Alexandria database"}, "ground_state": {"method": "r²SCAN+rVV10", "program": "our DFT code", "energy_above_hull_meV_per_atom": 41, "magnetic_order": "none"}, "notes_on_the_results": {"notes": ["Charges from +2 to −2 were calculated, in a supercell of 48 atoms whose images lie 11.8 Å apart. There, at one mean-value k-point, away from Γ, VASP relaxed 15 defect structures with PBEsol, and then, with r²SCAN+rVV10, the best at each charge that the defect held. A relaxation stops, often at its first step in the second functional, once it is predicted to gain under 4 meV more in the first or 8 meV in the second, and that gain is counted. One that runs out of steps may have up to 50 meV left. The size correction (after Kumagai and Oba) uses a static permittivity of 13.4 to 15.1 by axis, from our DFT code's perturbation theory with r²SCAN. That functional gives this crystal next to no gap, so the permittivity is a rough one, from a coarse k-mesh that avoids the points of high symmetry.", "VASP then ran HSE06 on one of the defect's structures and on the perfect cell, with the atoms held. Those are the states that were stable in r²SCAN or might become so, and the hybrid hasn't tested any other charge. The valence-band top is the perfect cell's highest level, moved by r²SCAN's step from its k-point to the true top, and the gap of 0.4 eV is HSE06's by our DFT code. Spin–orbit coupling is left out, and may narrow that gap by up to a few tenths of an eV.", "The defect is neutral at every Fermi level, with no level found in the gap. No positive state was found to be stable in the gap. No negative state was found to be stable in the gap.", "Counting from the valence-band top, the study from r²SCAN+rVV10's energies, in the same gap, has no level in the gap.", "At a charge of 0, it has 1 Hg at 2.79 Å and 3 Cd at 2.82 Å, where Se had 1 Hg at 2.67 Å and 3 Cd at 2.69 Å.", "In r²SCAN+rVV10 the crystal's bands meet or nearly do, so its step to the valence-band top is rough.", "The remaining notes are on the crystal's structure and ground state.", "The ground state's bands, in r²SCAN+rVV10, touch or overlap only slightly, and that functional can close a real gap."]}, "run_times": {"this_property": ["Our DFT code, r²SCAN single point, 2 runs (4 atoms): 7 s (108 k-points) and 29 s (1,728 k-points) on 4 vCPUs (AMD EPYC).", "Our DFT code, r²SCAN single point with band energies, 2 runs (4 atoms, 392 k-points): 11 s (bands at 3 k-points) and 26 s (bands at 180 k-points) on 4 vCPUs (AMD EPYC).", "Our DFT code, r²SCAN single point with band energies (4 atoms, 392 k-points, bands at 663 k-points): 16 s on 16 vCPUs (AMD EPYC).", "Our DFT code, HSE06 single point (4 atoms, 108 k-points): 21 s on 16 vCPUs (AMD EPYC).", "Our DFT code, HSE06 single point with band energies (4 atoms, 108 k-points, bands at 3 k-points): 17 s on 16 vCPUs (Intel Xeon 6975P-C).", "Our DFT code, r²SCAN single point with band energies (4 atoms, 196 k-points, bands at 4 k-points): 5 s on 4 vCPUs (Intel Xeon 6975P-C).", "Our DFT code, r²SCAN DFPT permittivity and Born charges with their ground state (4 atoms, 64 k-points): 6.3 min on 4 vCPUs (Intel Xeon Platinum 8124M).", "Our DFT code, r²SCAN DFPT Γ-point phonons with their ground state (4 atoms, 64 k-points): 31 s on one H100 GPU.", "pydefect, finite-size charge corrections, 12 runs: 2 to 3 s each on 4 vCPUs, summing to 28 s.", "Its runs, timed or not, include those on the perfect crystal, and the semilocal search for the defect's structures."]}}